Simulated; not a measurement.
{"formula": "MgCu4P3", "space_group": "P4/mmm", "property": "electric field gradients and quadrupole couplings", "method": {"name": "r²SCAN", "program": "dft", "known_error": "In our tests on 74 crystals, 83 quadrupole couplings of various elements lay typically 10% from the measured ones, and within 25% four times in five, though small ones can be far off."}, "notes": ["The gradients are for atoms at rest. Vzz is the tensor's principal value of largest size. A coupling is the size of eQVzz/h, for the isotope's tabulated quadrupole moment Q (Stone, IAEA, INDC(NDS)-0833, 2021). A site's number counts its element's sites in the structure's order."], "caution": "Some of these results are doubtful; see the notes after them.", "structure": {"cell": {"a": 3.865, "c": 7.556}, "sites": [["Mg", "1a", 0, 0, 0], ["Cu", "4i", 0, 0.5, 0.31], ["P", "1b", 0, 0, 0.5], ["P", "2h", 0.5, 0.5, 0.1458]], "relaxed_in": "r²SCAN", "starting_structure": "a calculated one from the Alexandria database"}, "values": {"sites": {"Mg": {"Vzz_1e21_V_per_m2": -0.32, "asymmetry": 0.0, "isotope": "25Mg", "quadrupole_coupling_size_MHz": 1.53, "highest_NQR_line_MHz": 0.46}, "Cu": {"Vzz_1e21_V_per_m2": 1.25, "asymmetry": 0.95, "Vzz_axis": "at right angles to c", "isotope": "63Cu", "quadrupole_coupling_size_MHz": 6.67, "highest_NQR_line_MHz": 3.8}, "P1": {"Vzz_1e21_V_per_m2": -1.15, "asymmetry": 0.0}, "P2": {"Vzz_1e21_V_per_m2": 5.88, "asymmetry": 0.0}}}, "ground_state": {"method": "r²SCAN", "program": "dft", "energy_above_hull_meV_per_atom": 77, "magnetic_order": "none"}, "notes_on_the_results": {"notes": ["By Löwdin's projections, Cu's d orbitals hold 9.74 electrons, and dxy + dx²−y² − (dxz + dyz)/2 − dz² is +0.02, with z along the axis of Vzz. These counts move charge from anions to cations, so they compare only between sites with like neighbours, and to about 0.03 electron. A positive imbalance makes Vzz more positive, but uneven p orbitals, which aren't counted, often outweigh it.", "At Mg, P1 and P2, a coarser mesh of k-points may change the gradient by up to a quarter, or by 0.04 × 10²¹ V/m² where it is small.", "Where the asymmetry is near 1, Vzz's sign and axis say little."]}, "run_times": {"this_property": ["r²SCAN single point with electric field gradients (8 atoms, 3,388 k-points): 12 s on 16 vCPUs (AMD EPYC).", "r²SCAN single point with electric field gradients (8 atoms, 1,620 k-points): 24 s on 4 vCPUs (AMD EPYC).", "r²SCAN single point (8 atoms, 810 k-points): 18 s on 4 vCPUs (AMD EPYC).", "Together these used 6.0 vCPU-minutes."]}}